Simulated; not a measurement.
{"material": "P6₃/mmc Co(0001) on P6₃/mmc Tm(10-10)", "family": "joints between two conductors", "design": {"substrate": "Tm", "film": "Co", "fit": 1}, "method": "Our DFT code. r²SCAN+rVV10 with PAW at 480 eV and a dipole correction, on two stoichiometric slabs that meet at one interface, in vacuum. Each slab is about 12 Å thick. The learned potential PET-MAD, with D3, thins the strained film, relaxes each slab's far face, and searches the placings of a few stored endings. It moves a magnetic metal, and some other magnets, only as a whole, and those thin as a usual metal does. For up to three pairs of endings, DFT then relaxes up to 6 Å on each side of the interface, with the rest of the film rigid, and the same atoms of each slab alone. The values are those of the pair with the highest work of separation less the cost of its two cuts, which is the potential's less what the bare slabs gain in DFT. The crystals were relaxed once beforehand in VASP's r²SCAN+rVV10, and PET-MAD ranked their faces.", "check_against_measurements": {"summary": "The works were compared with published values for 30 pairs. The 6 pairs of solid elements, whose values rest on estimated surface energies, were 0.27 J/m² off (root mean square), but the 24 of a metal on a carbide, nitride or boride, mostly measured as liquid drops and then raised by 28% (the median by which the solid metals' calculated surface energies exceed their liquids' measured surface tensions), were 1.3 J/m² too high on average, and their differences hardly beat predicting none (1.15 against 1.26 J/m²). The work functions of 41 faces, nearly all of elements, were 0.31 eV off, and 0.11 eV too low on average. Works between other compounds, and the distance, are unchecked. About a fifth of the library was added after this comparison: most of its magnets, ordered alloys and semimetals, every crystal of over 24 atoms, and those with Pr, Nd or a noble gas.", "properties": {"work of separation": {"bar": "missed, with an error in a change of 1.18 J/m², against a bar of 0.45 and 1.44 for predicting no change", "least_change_taken_as_resolved": "1.45 J/m²"}, "contact potential": {"bar": "missed, with an error in a change of 0.41 eV, against a bar of 0.30 and 0.82 for predicting no change", "least_change_taken_as_resolved": "0.45 eV"}}}, "known_limit": "Where our DFT code holds a lanthanide's 4f shell in the core, it uses pslibrary's PAW files with an added f projector. That projector was set by agreement with VASP, so a repeat in VASP isn't wholly independent.", "no_result": "The electrons did not reach self-consistency.", "run_times": ["structure search with the learned potential PET-MAD and D3 (90 atoms): 100 s on 16 vCPUs (AMD EPYC).", "r²SCAN+rVV10 relaxation of a slab in our DFT code (90 atoms): 18,439 s on 16 vCPUs (AMD EPYC).", "a step, with no result: 15,135 s on 16 vCPUs (AMD EPYC).", "r²SCAN+rVV10 relaxation of a slab in our DFT code, 2 runs (24 to 66 atoms): 51 to 305 s each on 16 vCPUs (AMD EPYC).", "r²SCAN+rVV10 single point of a slab in our DFT code, 2 runs (24 to 66 atoms): 50 to 347 s each on 16 vCPUs (AMD EPYC)."]}